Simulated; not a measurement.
{"formula": "Sc4Co2Ni", "space_group": "R-3m", "property": "plasma frequency and Fermi velocity", "method": {"name": "r²SCAN", "program": "The DFT code and BoltzTraP2 26.3.1", "known_error": "In our tests on 28 metals, its plasma frequencies missed the measured ones by 13% in the median and were mostly too high, most of all in the magnets Fe and FeSn, at 1.7 and 2.6 times the measured."}, "notes": ["BoltzTraP2 interpolated the bands from 241 irreducible k-points. The sums over the Fermi surface are at 300 K, without spin–orbit coupling, averaged over magnetic domains. The plasma frequency is Drude's, unscreened. All electrons are taken to have one mean free path λ, which isn't calculated. Correlations that make electrons heavier are left out.", "These are the figures of the magnetic order that is given, and can change much with that order.", "The remaining notes are on the crystal's structure and ground state.", "r²SCAN puts the magnetic metals Cr, Fe and Co too low in energy beside many of their compounds, so one that has been made can seem unstable, most of all where that element is among its competing phases."], "caution": "The crystal's structure or ground state is in some doubt; see the notes after the results.", "structure": {"cell": {"a": 4.393, "c": 21.44}, "sites": [["Sc", "6c", 0, 0, 0.1271], ["Sc", "6c", 0, 0, 0.3785], ["Co", "6c", 0, 0, 0.2541], ["Ni", "3a", 0, 0, 0]], "relaxed_in": "r²SCAN", "starting_structure": "a calculated one from the Alexandria database"}, "values": {"plasma_frequency_eV": 3.44, "rms_fermi_velocity_1e5_m_per_s": 3.74, "resistivity_times_mean_free_path_1e-16_ohm_m2": 16.3, "lowest_plasma_frequency_eV": 3.42, "highest_plasma_frequency_eV": 3.47, "resistivity_times_mean_free_path_along_best_axis_1e-16_ohm_m2": 16.1, "resistivity_times_mean_free_path_along_worst_axis_1e-16_ohm_m2": 16.5}, "ground_state": {"method": "r²SCAN", "program": "dft", "energy_above_hull_meV_per_atom": 94, "magnetic_order": "antiferromagnetic"}, "notes_on_the_results": {"notes": ["The plasma frequency is 3.42 eV in the ab plane and 3.47 along c, with a root mean square of 3.44. On their own k-mesh, these sums have 0.55 states per eV and atom at the Fermi level.", "The resistivity times λ is 16.5 × 10⁻¹⁶ Ω m² in the ab plane and 16.1 along c, with a harmonic mean of 16.3.", "The remaining notes are on the crystal's structure and ground state.", "Only some starts reach its moments, and DFT often gives such a metal moments that the real one lacks, so this one's may not be real."]}, "run_times": {"this_property": ["r²SCAN single point with band energies, 3 runs (14 atoms, 432 k-points, spin-polarised): from 59 s (bands at 100 k-points) to 79 s (bands at 320 k-points) on 16 vCPUs (AMD EPYC), summing to 3.4 min.", "BoltzTraP2, band interpolation and Boltzmann transport, 2 runs (14 atoms, 16 bands): 4 s (100 irreducible k-points) and 4 s (241 irreducible k-points) on 4 vCPUs (AMD EPYC).", "Together these used 55 vCPU-minutes."]}}